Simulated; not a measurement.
{"formula": "RhSb3", "space_group": "Im-3", "property": "a calculation that gave no result", "of": "a U for most anions' p and metals' d shells, and the gap", "method": {"name": "ACBN0, starting from the crystal as relaxed in HSE06", "program": "Octopus 16.4", "in_general": "ACBN0 gives most anions' p shells and most metals' filled or filling d shells a U, from their Hartree–Fock energy, self-consistently in PBEsol without spin–orbit coupling. Its orbitals aren't orthogonalised, which can change gaps by 1 eV. A magnet starts from its ground state's order, and its orbitals' states aren't searched. On 67 crystals, four magnetic, our tests missed measured gaps by 0.5 eV on average, and by up to 2.4. Our own scripts read the gaps from them."}, "notes": ["Its times may leave out other runs that it had begun."], "structure": {"cell": {"a": 9.25}, "sites": [["Rh", "8c", 0.25, 0.25, 0.25], ["Sb", "24g", 0, 0.1543, 0.3401]], "relaxed_in": "HSE06", "starting_structure": "a measured one from the Crystallography Open Database"}, "notes_on_the_results": {"notes": ["With ACBN0's U's the electrons did not reach self-consistency."]}, "run_times": {"this_calculation": ["Octopus, PBEsol ACBN0 self-consistent DFT+U ground state, with its SCF unconverged (16 atoms, 2×2×2 k-mesh, 48×48×48 real-space grid): 5.1 h on 16 vCPUs (AMD EPYC)."]}}